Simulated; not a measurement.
{"formula": "YbMo6Se8", "space_group": "R-3", "property": "plasma frequency and Fermi velocity", "method": {"name": "r²SCAN", "program": "The DFT code and BoltzTraP2 26.3.1", "known_error": "In our tests on 28 metals, its plasma frequencies missed the measured ones by 13% in the median and were mostly too high, most of all in the magnets Fe and FeSn, at 1.7 and 2.6 times the measured."}, "notes": ["BoltzTraP2 interpolated the bands from 342 irreducible k-points. The sums over the Fermi surface are at 300 K, without spin–orbit coupling. The plasma frequency is Drude's, unscreened. All electrons are taken to have one mean free path λ, which isn't calculated. Correlations that make electrons heavier are left out.", "These are the figures of the magnetic order that is given, and can change much with that order.", "The remaining notes are on the crystal's structure and ground state.", "r²SCAN binds trivalent Yb too weakly, by about 0.6 eV for each Yb atom beyond its usual error, and divalent YbCl₂ by 0.4, in our tests against measurement. It also puts Yb's filled 4f levels too high, which narrows the gap of a compound of divalent Yb or closes it."], "caution": "The crystal's structure or ground state is in some doubt; see the notes after the results.", "structure": {"cell": {"a": 9.55, "c": 11.864}, "sites": [["Yb", "3a", 0, 0, 0], ["Mo", "18f", 0.0167, 0.1684, 0.4065], ["Se", "6c", 0, 0, 0.2381], ["Se", "18f", 0.0021, 0.6266, 0.749]], "relaxed_in": "r²SCAN", "starting_structure": "a calculated one from the Materials Project"}, "values": {"plasma_frequency_eV": 1.1, "rms_fermi_velocity_1e5_m_per_s": 0.96, "resistivity_times_mean_free_path_1e-16_ohm_m2": 50.1, "lowest_plasma_frequency_eV": 0.96, "highest_plasma_frequency_eV": 1.33, "resistivity_times_mean_free_path_along_best_axis_1e-16_ohm_m2": 35.1, "resistivity_times_mean_free_path_along_worst_axis_1e-16_ohm_m2": 63.7, "spin_polarisation_of_current_percent": 14}, "ground_state": {"method": "r²SCAN", "program": "dft", "energy_above_hull_meV_per_atom": 0, "magnetic_order": "ferromagnetic", "kind_of_order_is_decided_in_this_method": false}, "notes_on_the_results": {"notes": ["The plasma frequency is 0.96 eV in the ab plane and 1.33 along c, with a root mean square of 1.10.", "The resistivity times λ is 63.7 × 10⁻¹⁶ Ω m² in the ab plane and 35.1 along c, with a harmonic mean of 50.1.", "The mean plasma frequency is 0.83 eV for the majority spin and 0.72 eV for the minority spin, which add in squares. In these sums the two spins have 0.30 and 0.74 states per eV and atom, with root-mean-square velocities of 1.35 and 0.75 × 10⁵ m/s. With one relaxation time, the current's spin polarisation is 14%, in favour of the majority spin.", "The remaining notes are on the crystal's structure and ground state.", "The magnetic order is undecided, since the lowest states are too close to rank with confidence. DFT often gives a metal weak moments that the real one lacks, so this one's may not be real.", "The ground state's Fermi level lies about 0.3 eV below a gap of about 1.2 eV, with 2 holes between them for every 15 atoms."]}, "run_times": {"this_property": ["r²SCAN single point with band energies, 5 runs (15 atoms, 324 k-points, spin-polarised): from 40 s (bands at 46 k-points) to 2.0 min (bands at 320 k-points) on 16 vCPUs (AMD EPYC), summing to 6.9 min.", "BoltzTraP2, band interpolation and Boltzmann transport, 3 runs (15 atoms, 12 bands): from 3 s (46 irreducible k-points) to 4 s (342 irreducible k-points) on 4 vCPUs (AMD EPYC), summing to 10 s.", "Together these used 1.9 vCPU-hours."]}}